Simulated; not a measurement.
{"material": "amorphous SiO₂/largely crystalline HfO₂ with an oxide layer of 50% Ac and 50% Sn", "family": "dipole layers between amorphous silica and largely crystalline hafnia", "design": {"dopant": "Ac", "codopant": "Sn", "share": 50}, "added_cations_1e14_per_cm2": {"Ac": 3.63, "Sn": 3.63}, "method": "Learned potentials made this structure. NEP89 quenched the two films, and PET-MAD relaxed them, and then, with every mass set to 25 u, melted the middle of the stack at 5000 K, held it at 3200 K for 4.5 ps, cooled it to 1400 K in 9 ps and then to 100 K, and relaxed it. r²SCAN at 500 eV (PAW, Γ point, dipole correction) then relaxed it for up to 12 steps, towards 0.12 eV/Å. Atoms tagged 0 stayed where the potentials put them, and those tagged 2 moved as one body. The undoped stacks' and crystalline oxides' values were calculated beforehand in the DFT code, with the same PAW files. A threshold shift is the vacuum step of a blank, which is the same stack with a layer of HfO₂, less this stack's.", "check_against_measurements": "This method missed its check: for six elements, differences between mean shifts were 0.32 V off, where 0.25 was allowed and predicting no change gives 0.44. That supports a large change's direction, and not its size. The other quantities are unchecked. No measured shift was compared for Ac. No measured shift was compared for Sn.", "limits": "There is no silicon channel, gate metal or fixed charge, and the layer was put at the interface by hand. The potentials have no explicit long-range electrostatics. PET-MAD's energies favour large dipoles more than r²SCAN's do, so it probably exaggerates differences between layers. The slab's free faces can set its gap. The melt's height is fixed by an assumed volume for each oxide, which the added thickness mostly repeats.", "note": "This is one small glass. Its step scatters from glass to glass by 0.6 to 1.2 V, depending on the layer, so only the mean of many is a prediction. A state's shares are as the DFT code divides it among the atoms, and another division would give other shares.", "zero_of_the_shifts": "The blank only adds HfO₂ to HfO₂, which should shift nothing, yet its vacuum step lies 0.26 ± 0.05 V from that of the stack with no layer, for an unknown cause. So the zero of these shifts is unsure by about that much, and those from the blank were mostly more negative than the measured ones.", "threshold_shift_of_all_cells_V": {"mean": -0.503, "standard_error": 0.077, "cells": 111, "mean_from_the_stack_with_no_layer": -0.244}, "r2SCAN": {"vacuum_step_hafnia_less_silica_eV": 0.153, "slab_gap_eV": 2.425, "highest_filled_state_shares": {"O": 0.96, "Si": 0.0, "Hf": 0.04, "Ac": 0.0, "Sn": 0.0}, "lowest_empty_state_shares": {"O": 0.63, "Si": 0.02, "Hf": 0.04, "Ac": 0.02, "Sn": 0.29}, "threshold_shift_V": -1.793, "largest_force_left_eV_per_angstrom": 0.082, "dopants": {"Ac": {"effective_coordination_number": 6.08, "oxygen_bond_angstrom": 2.574, "share_of_its_oxygens_on_Si": 0.29, "share_of_its_oxygens_on_Hf": 0.67}, "Sn": {"effective_coordination_number": 4.61, "oxygen_bond_angstrom": 2.004, "share_of_its_oxygens_on_Si": 0.19, "share_of_its_oxygens_on_Hf": 0.69}}, "Si_O_Si_bridges": 43, "oxygens_on_one_Si": 10, "O_O_bonds": 0}, "HSE06_on_that_structure": {"vacuum_step_hafnia_less_silica_eV": 0.133, "slab_gap_eV": 3.476}, "structure_from_the_learned_potentials": {"cell_angstrom": [10.5, 10.5, 30.0], "elements": "O O Si O Si O Si O O O O Si O Si O O Si O O O O O O Si O O O O Si O O O Si Si Si O O Si O O Si O Si O O Si Si O O Si O Si Si O Si Si O O O O O O O O O O O Si O O Si Si O O Hf Hf O O O Hf Hf O O O O Hf Hf O Hf O Hf Hf O O O O O O O Hf Hf O O O O O O O O O Hf Hf O O O Hf Hf O O Hf O Hf O O O O Hf O Hf Hf O Hf Hf O O O O O Hf O Hf O O O O Ac O O O Ac O O O O Ac O O O Ac Sn O O O Sn Sn Sn", "tags": "0000110011101101010100000011000010000101101100111010111101000110010010101112212211121221222121112122111121111221121212222122211122211222121212211111111111111111111111", "positions_angstrom": [[2.664, 7.051, 7.697], [5.564, 3.476, 8.168], [6.219, 0.589, 7.198], [2.446, 10.055, 9.108], [3.659, 3.479, 12.136], [8.19, 9.836, 10.227], [6.163, 3.412, 6.667], [1.375, 8.033, 5.664], [5.904, 8.74, 11.267], [6.715, 6.502, 10.224], [7.093, 5.26, 13.687], [8.824, 4.387, 7.486], [4.742, 4.069, 13.21], [4.153, 7.564, 15.326], [7.292, 1.156, 8.31], [0.285, 5.402, 11.03], [5.41, 6.345, 6.174], [4.129, 7.119, 10.036], [6.736, 7.254, 5.865], [0.315, 10.186, 10.396], [0.376, 8.959, 7.915], [8.032, 5.595, 8.165], [9.531, 3.603, 8.726], [0.558, 3.048, 8.748], [3.46, 4.846, 8.746], [6.916, 9.828, 6.463], [9.112, 2.091, 16.415], [2.827, 7.75, 14.434], [0.179, 8.973, 6.317], [4.008, 6.889, 5.48], [3.392, 2.081, 8.768], [5.607, 4.732, 5.85], [0.836, 3.986, 11.576], [7.649, 8.38, 6.656], [3.836, 6.4, 8.624], [9.908, 4.815, 6.345], [5.872, 1.86, 6.201], [9.382, 0.108, 11.042], [5.21, 6.528, 7.773], [1.276, 7.8, 10.043], [5.387, 10.212, 11.712], [7.77, 8.082, 8.266], [5.476, 7.24, 10.942], [9.233, 7.16, 10.176], [9.162, 8.438, 6.018], [3.307, 0.58, 8.146], [7.96, 6.821, 9.235], [8.597, 1.58, 10.728], [10.485, 3.458, 12.83], [0.934, 4.253, 6.239], [2.348, 4.469, 12.084], [4.21, 3.451, 9.032], [7.399, 0.754, 9.877], [6.24, 0.275, 13.019], [1.092, 9.23, 9.305], [5.516, 5.457, 13.476], [0.987, 2.714, 5.618], [4.387, 3.402, 10.688], [1.383, 4.032, 7.769], [1.86, 5.415, 5.606], [4.829, 0.07, 7.894], [1.028, 2.986, 10.296], [5.916, 0.738, 10.534], [2.594, 0.757, 6.691], [7.766, 3.491, 6.686], [7.474, 7.168, 16.648], [0.278, 0.039, 5.81], [2.464, 6.873, 6.077], [5.119, 6.505, 12.341], [0.528, 1.597, 7.999], [0.151, 7.008, 10.942], [1.073, 1.298, 6.47], [6.054, 0.58, 18.46], [5.896, 5.896, 18.766], [8.762, 3.715, 17.643], [2.474, 8.756, 24.099], [1.003, 8.759, 22.706], [9.575, 4.682, 15.958], [8.974, 8.767, 22.499], [2.476, 1.754, 24.099], [5.207, 5.364, 17.101], [2.185, 1.19, 19.86], [5.315, 6.862, 20.955], [1.328, 0.007, 24.52], [9.191, 10.112, 15.983], [2.475, 5.252, 24.097], [10.391, 3.505, 22.984], [0.79, 0.987, 14.587], [7.728, 5.257, 24.083], [3.773, 7.004, 24.469], [5.138, 7.006, 22.994], [6.513, 1.446, 20.222], [3.771, 0.005, 24.474], [7.681, 10.388, 20.581], [10.25, 7.856, 18.485], [1.83, 2.055, 16.793], [8.974, 1.756, 22.501], [0.183, 3.485, 18.367], [1.006, 5.254, 22.7], [5.135, 0.006, 22.996], [2.84, 10.066, 20.758], [4.048, 7.251, 16.945], [4.802, 0.029, 20.782], [3.503, 0.486, 15.016], [3.72, 8.76, 22.513], [7.938, 2.249, 18.849], [10.346, 7.118, 20.906], [6.113, 3.489, 20.729], [8.054, 9.257, 18.242], [6.25, 8.757, 22.7], [5.139, 3.505, 22.993], [9.198, 8.287, 16.796], [0.069, 3.489, 20.888], [6.252, 1.754, 22.707], [2.856, 8.735, 19.345], [10.393, 7.006, 22.982], [6.753, 5.477, 20.527], [9.025, 7.009, 24.452], [6.582, 0.004, 24.518], [7.727, 8.757, 24.085], [8.978, 5.258, 22.498], [9.052, 8.803, 20.278], [1.328, 3.506, 24.52], [9.023, 0.009, 24.462], [3.724, 1.753, 22.513], [3.747, 4.2, 17.564], [8.066, 5.816, 15.364], [10.057, 0.644, 18.387], [7.729, 1.755, 24.089], [10.39, 0.009, 22.986], [3.772, 3.502, 24.469], [1.696, 7.614, 18.003], [0.317, 1.662, 19.962], [6.252, 5.257, 22.699], [6.583, 3.51, 24.514], [1.33, 7.003, 24.515], [7.711, 7.394, 20.276], [9.022, 3.508, 24.454], [1.791, 4.269, 17.317], [3.724, 5.252, 22.513], [7.874, 0.665, 17.49], [1.006, 1.757, 22.704], [6.584, 7.008, 24.513], [0.092, 10.344, 20.867], [0.406, 7.629, 12.412], [1.77, 9.659, 13.029], [1.554, 5.707, 18.996], [3.837, 10.078, 12.052], [5.294, 8.668, 15.081], [0.974, 5.971, 14.264], [6.976, 4.436, 16.592], [1.528, 6.184, 16.566], [3.064, 2.148, 12.86], [1.142, 9.11, 16.669], [8.932, 1.819, 13.993], [2.159, 4.072, 15.203], [9.53, 7.204, 15.061], [6.839, 0.984, 15.701], [5.756, 8.508, 19.251], [5.394, 0.09, 14.79], [4.925, 6.069, 14.934], [8.575, 4.997, 19.311], [9.664, 0.032, 12.612], [0.484, 0.543, 16.628], [10.417, 5.309, 20.094], [2.453, 2.18, 14.815]]}, "structure_after_r2SCAN": {"cell_angstrom": [10.5, 10.5, 30.0], "elements": "O O Si O Si O Si O O O O Si O Si O O Si O O O O O O Si O O O O Si O O O Si Si Si O O Si O O Si O Si O O Si Si O O Si O Si Si O Si Si O O O O O O O O O O O Si O O Si Si O O Hf Hf O O O Hf Hf O O O O Hf Hf O Hf O Hf Hf O O O O O O O Hf Hf O O O O O O O O O Hf Hf O O O Hf Hf O O Hf O Hf O O O O Hf O Hf Hf O Hf Hf O O O O O Hf O Hf O O O O Ac O O O Ac O O O O Ac O O O Ac Sn O O O Sn Sn Sn", "tags": "0000110011101101010100000011000010000101101100111010111101000110010010101112212211121221222121112122111121111221121212222122211122211222121212211111111111111111111111", "positions_angstrom": [[2.664, 7.051, 7.697], [5.564, 3.476, 8.168], [6.219, 0.589, 7.198], [2.446, 10.055, 9.108], [3.741, 3.486, 12.118], [8.152, 9.84, 10.244], [6.163, 3.412, 6.667], [1.375, 8.033, 5.664], [5.862, 8.778, 11.227], [6.707, 6.528, 10.214], [7.186, 5.296, 13.577], [8.824, 4.387, 7.486], [4.858, 4.067, 13.161], [4.244, 7.553, 15.263], [7.292, 1.156, 8.31], [0.425, 5.402, 10.832], [5.41, 6.345, 6.174], [4.117, 7.129, 10.026], [6.736, 7.254, 5.865], [0.266, 10.228, 10.344], [0.376, 8.959, 7.915], [8.032, 5.595, 8.165], [9.531, 3.603, 8.726], [0.558, 3.048, 8.748], [3.46, 4.846, 8.746], [6.916, 9.828, 6.463], [9.222, 2.101, 16.364], [2.924, 7.724, 14.37], [0.179, 8.973, 6.317], [4.008, 6.889, 5.48], [3.392, 2.081, 8.768], [5.607, 4.732, 5.85], [0.935, 4.027, 11.507], [7.649, 8.38, 6.656], [3.836, 6.4, 8.624], [9.908, 4.815, 6.345], [5.872, 1.86, 6.201], [9.354, 0.114, 11.047], [5.21, 6.528, 7.773], [1.282, 7.848, 10.048], [5.316, 10.248, 11.66], [7.77, 8.082, 8.266], [5.466, 7.27, 10.929], [9.241, 7.128, 10.162], [9.162, 8.438, 6.018], [3.307, 0.58, 8.146], [7.959, 6.821, 9.236], [8.58, 1.59, 10.721], [10.584, 3.593, 12.791], [0.934, 4.253, 6.239], [2.451, 4.497, 12.004], [4.21, 3.451, 9.032], [7.382, 0.764, 9.885], [6.167, 0.308, 12.957], [1.076, 9.265, 9.309], [5.604, 5.47, 13.422], [0.987, 2.714, 5.618], [4.452, 3.398, 10.662], [1.383, 4.032, 7.769], [1.86, 5.415, 5.606], [4.829, 0.07, 7.894], [1.064, 2.954, 10.279], [5.884, 0.768, 10.489], [2.594, 0.757, 6.691], [7.766, 3.491, 6.686], [7.54, 7.192, 16.591], [0.278, 0.039, 5.81], [2.464, 6.873, 6.077], [5.13, 6.527, 12.322], [0.528, 1.597, 7.999], [0.175, 6.994, 10.903], [1.073, 1.298, 6.47], [6.135, 0.611, 18.344], [6.028, 5.91, 18.688], [8.861, 3.752, 17.557], [2.58, 8.806, 23.992], [1.109, 8.81, 22.598], [9.626, 4.678, 15.813], [9.08, 8.818, 22.391], [2.581, 1.805, 23.991], [5.311, 5.374, 17.053], [2.284, 1.236, 19.751], [5.431, 6.895, 20.856], [1.434, 0.058, 24.412], [9.264, 10.133, 15.908], [2.58, 5.303, 23.989], [10.497, 3.556, 22.876], [0.851, 1.03, 14.527], [7.834, 5.308, 23.976], [3.878, 7.055, 24.361], [5.243, 7.057, 22.886], [6.579, 1.497, 20.122], [3.877, 0.056, 24.366], [7.805, 10.475, 20.443], [10.351, 7.833, 18.365], [1.919, 2.044, 16.749], [9.08, 1.807, 22.394], [0.284, 3.51, 18.266], [1.112, 5.305, 22.593], [5.241, 0.057, 22.888], [2.919, 10.1, 20.655], [4.129, 7.253, 16.883], [4.883, 0.075, 20.671], [3.586, 0.486, 14.992], [3.826, 8.811, 22.406], [7.994, 2.313, 18.737], [10.477, 7.17, 20.798], [6.224, 3.536, 20.635], [8.15, 9.274, 18.167], [6.356, 8.808, 22.592], [5.244, 3.556, 22.885], [9.269, 8.306, 16.719], [0.18, 3.545, 20.782], [6.358, 1.805, 22.599], [2.939, 8.778, 19.246], [10.499, 7.057, 22.874], [6.879, 5.534, 20.456], [9.131, 7.06, 24.344], [6.688, 0.055, 24.41], [7.833, 8.808, 23.977], [9.084, 5.309, 22.391], [9.156, 8.851, 20.164], [1.433, 3.557, 24.412], [9.129, 0.06, 24.354], [3.83, 1.804, 22.405], [3.891, 4.189, 17.555], [8.122, 5.857, 15.288], [10.131, 0.659, 18.336], [7.835, 1.806, 23.981], [10.495, 0.06, 22.878], [3.878, 3.552, 24.361], [1.807, 7.631, 17.9], [0.426, 1.7, 19.884], [6.358, 5.308, 22.591], [6.689, 3.56, 24.407], [1.436, 7.054, 24.407], [7.832, 7.443, 20.192], [9.128, 3.558, 24.347], [1.945, 4.267, 17.29], [3.83, 5.303, 22.405], [7.958, 0.69, 17.434], [1.112, 1.808, 22.596], [6.69, 7.059, 24.405], [0.244, 10.371, 20.771], [0.376, 7.555, 12.392], [1.749, 9.617, 13.032], [1.688, 5.726, 18.937], [3.762, 10.11, 11.932], [5.389, 8.666, 15.028], [1.021, 5.886, 14.219], [7.071, 4.46, 16.51], [1.634, 6.156, 16.51], [3.131, 2.176, 12.841], [1.238, 9.161, 16.608], [8.948, 1.892, 13.969], [2.335, 4.06, 15.18], [9.599, 7.215, 15.013], [6.926, 1.011, 15.618], [5.84, 8.544, 19.137], [5.466, 0.091, 14.773], [5.047, 6.076, 14.884], [8.705, 5.048, 19.206], [9.66, 0.027, 12.603], [0.532, 0.574, 16.561], [10.532, 5.366, 19.996], [2.525, 2.161, 14.782]]}, "run_times": ["melt and quench of 2 cells with the learned potential PET-MAD, 64 runs (166 atoms): 2,729 to 7,114 s each on 4 vCPUs (AMD EPYC, Intel Xeon).", "r²SCAN relaxation, 127 runs (166 atoms): 375 to 3,554 s each on 16 vCPUs (AMD EPYC, Intel Xeon).", "HSE06 single point, 3 runs (166 atoms): 745 to 1,917 s each on 16 vCPUs (AMD EPYC, Intel Xeon)."]}